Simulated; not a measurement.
{"formula": "MnSe", "space_group": "P6_3/mmc", "property": "lattice thermal conductivity", "of": {"temperature_K": 600}, "method": {"name": "the phonons' Boltzmann equation with three-phonon, four-phonon and isotope scattering but none by spins, and wave-like tunnelling between branches, on forces from r²SCAN", "program": "The DFT code, phono3py 4.13 and FourPhonon 1.3, with our own scripts for the force constants", "known_error": "In our tests near 300 K, some in PBEsol, crystals that were too anharmonic for this method or had imaginary modes came out at 0.3 to 4 times the measured value."}, "notes": ["The forces are those of the antiferromagnetic state that was calculated, at 0 K. Heat that the spins carry is left out, and so is their scattering of phonons. That scattering would lower the lattice's part, above all where the spins are disordered. In our test at 300 K, MnF₂, MnO and MnTe, and NiO and Fe₂O₃ with a U, came out at 0.7 to 1.4 times their measured conductivities, but Cr₂O₃ at 3.4 times.", "Wavevectors q are in the reciprocal axes of the conventional cell.", "The remaining notes are on the crystal's structure and ground state.", "A real form can lie above another if it is made at high pressure or temperature. DFT can also misrank two forms, as r²SCAN puts rutile above anatase, and hcp Co above bcc.", "The competing phase MnSe in space group F-43m has its ions in tetrahedra, and isn't the usual form, which is rock salt.", "r²SCAN can choose the wrong magnetic order, or give one to a crystal that really has none."], "caution": "Some of these results are doubtful; see the notes after them.", "values": {"conductivity_W_per_m_K": null}, "structure": {"cell": {"a": 3.812, "c": 6.272}, "sites": [["Mn", "2a", 0, 0, 0], ["Se", "2c", "1/3", "2/3", 0.25]], "relaxed_in": "r²SCAN", "starting_structure": "a calculated one from the Materials Project"}, "ground_state": {"method": "r²SCAN", "program": "dft", "energy_above_hull_meV_per_atom": 14, "magnetic_order": "antiferromagnetic"}, "notes_on_the_results": {"notes": ["The conductivity isn't settled, since in displacements as large as thermal motion's at 600 K the cubic forces are 30.0% of the harmonic ones, and we trust force constants of the lattice at rest only up to 30%. The fitted force constants give no imaginary phonon.", "Its phonons' widths are on average 8.7% of their frequencies, where we trust this perturbation theory only up to 8%. Without four-phonon scattering, whose calculated rates are unsure once they are so high, the mean width would be 5.7%. The solution itself came to 1.37 W/(m K), as a mean over directions. That and the figures below may be far off, and count as no values. In our tests, crystals that were too anharmonic mostly came out at 0.4 to 0.9 times their measured conductivities, but CuI at 4 times. The force constants were fitted to the forces in 84 randomly displaced supercells, with Born charges found by perturbation theory with PBEsol+U, on the crystal as relaxed in that, with a U of 3.9 eV on Mn.", "By direction, the solution came to 1.27 W/(m K) in the plane of a and b, and 1.56 along c.", "The heat capacity is 2.08 MJ/(m³ K). In displacements as large as classical thermal motion's, the cubic forces are 30% of the harmonic ones. The strongest bonds set that figure, which says little of a loosely held atom. Over all the modes, most of which carry little heat, the phonons' widths are on average 8.7% of their frequencies, and would be 5.7% without four-phonon scattering. Four-phonon collisions make 24% of the scattering of those that carry the heat.", "Half of the heat is carried by phonons below 73 cm⁻¹, and nine tenths below 149, in a spectrum that reaches 228. Half is carried by free paths of over 3.2 nm, in modes that hold 2.9% of the heat capacity. Half is carried by phonons that are faster than 2.3 km/s, and half by those that live longer than 1.2 ps. These medians follow whichever modes still carry the heat, so more scattering can raise them.", "By frequency, in steps of 20 cm⁻¹ from zero, the shares of the heat are 8, 18, 14, 14, 12, 10, 10, 7 and 3%, with 3% above 180. By branch, counted from the lowest at each wavevector, the first 6 carry 12, 26, 25, 3, 14 and 5%, and the other 6 together 15%.", "These are the 8 modes with the largest shares of the heat on this mesh of 3,971 wavevectors, each with its number of equivalent wavevectors, its frequency, speed and lifetime, and their joint share: branch 2 at q = (1/19, 0, 1/11), ×12, 19 cm⁻¹, 2.6 km/s, 31 ps, 4.8%; branch 3 at q = (0, 0, 1/11), ×2, 24 cm⁻¹, 4.9 km/s, 37 ps, 3.9%; branch 3 at q = (1/19, 0, 0), ×6, 24 cm⁻¹, 4.5 km/s, 14 ps, 3.8%; branch 3 at q = (1/19, 0, 1/11), ×12, 32 cm⁻¹, 4.4 km/s, 4.9 ps, 2.1%; branch 2 at q = (1/19, 0, 0), ×6, 13 cm⁻¹, 2.3 km/s, 24 ps, 1.7%; branch 3 at q = (1/19, 1/19, 0), ×6, 41 cm⁻¹, 4.3 km/s, 6.2 ps, 1.1%; branch 2 at q = (1/19, 1/19, 2/11), ×12, 35 cm⁻¹, 2.4 km/s, 11 ps, 1.0%; branch 3 at q = (1/19, 0, 2/11), ×12, 51 cm⁻¹, 4.5 km/s, 2.8 ps, 1.0%. The modes nearest Γ also stand for the longer waves that the mesh misses, so their shares, and those of the lowest frequencies, depend on the mesh. The four-phonon rates are sampled at random, so the lifetime and share of a mode that is scattered mostly that way can be far off.", "It would be 34% higher without four-phonon scattering, the same with one isotope of each element, and 1% higher by relaxation times. Tunnelling between modes gives 19% of it, or 0.26 W/(m K), which is left out of the shares of the heat above. Our own correction for the longest sound waves, which phono3py's mesh samples poorly, gives 6% of the conductivity. In grains of 100 nm, whose walls scatter every phonon, it is 1.23 W/(m K), or 90% as much. That includes 0.26 W/(m K) of tunnelling, which was calculated again with the walls' scattering added to the modes' widths. Of the heat in those grains, tunnelling aside, half is carried below 82 cm⁻¹ and nine tenths below 152, and the lowest three branches carry 58%. With tunnelling, the conductivity within such a grain is 1.17 W/(m K) along a, 1.17 along b and 1.36 along c. Tunnelling isn't calculated again for the mean values without four-phonon scattering and with one isotope of each element, but is held at 0.26 W/(m K).", "By the fitted force constants, the lowest optical mode at Γ is 93 cm⁻¹, moving the atoms mostly perpendicular to c, with 100% of its kinetic energy on Mn; and the lowest mode of the waves that double the cell, at A, is 58 cm⁻¹, moving the atoms mostly perpendicular to c, with 54% of its kinetic energy on Mn and 46% on Se. A mode can be low because its atoms are heavy, so these shares needn't show which atom is held most loosely.", "At 600 K its phonons are strongly damped. Heat then also shifts their frequencies, which is left out, and can change the value by a third or more.", "A separate calculation of its harmonic spectrum, by frozen waves, found no imaginary mode at its own wavevectors.", "The remaining notes are on the crystal's structure and ground state.", "The crystal lies 14 meV per atom above another structure of this formula, a measured one (COD 1010117) in space group F-43m.", "Without a U, the gap in r²SCAN of a compound with moments on an open d shell can be several times too narrow."]}, "run_times": {"this_property": ["Drawing of randomly displaced supercells: 1 s on 4 vCPUs (Intel Xeon).", "r²SCAN single point, 62 runs (spin-polarised): from 11 s (24 atoms, 15 k-points) to 57 s (32 atoms, 36 k-points) on 16 vCPUs (AMD EPYC), summing to 19 min.", "r²SCAN single point, 26 runs (spin-polarised): from 24 s (16 atoms, 3×3×3 k-mesh) to 38 s (24 atoms, 12 k-points) on 4 vCPUs (AMD EPYC), summing to 13 min.", "PBEsol+U single point, 2 runs (4 atoms, spin-polarised): 5 s (144 k-points) and 7 s (600 k-points) on 4 vCPUs (AMD EPYC).", "PBEsol+U relaxation (4 atoms, 144 k-points, spin-polarised, 5 steps): 9 s on 4 vCPUs (AMD EPYC).", "PBEsol+U single point with band energies, 4 runs (4 atoms, 600 k-points, spin-polarised): from 7 s (bands at 5 k-points) to 10 s (bands at 75 k-points) on 4 vCPUs (AMD EPYC), summing to 35 s.", "PBEsol+U DFPT permittivity and Born charges with their ground state (4 atoms, 245 k-points, 486-point k-mesh for the density and further k-points of its own for the field's response, spin-polarised): 57 s on 4 vCPUs (AMD EPYC).", "phono3py and FourPhonon, phonon Boltzmann transport with three-phonon scattering and randomly sampled four-phonon processes, after a fit of force constants to given forces (4 atoms, 3,971 three-phonon q-points): 3.4 min on 16 vCPUs (Intel Xeon).", "Together these used 7.1 vCPU-hours."]}}